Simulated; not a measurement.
{"formula": "C13H12CrO5", "space_group": "P-1", "property": "electric field gradients and quadrupole couplings", "method": {"name": "r²SCAN+rVV10", "program": "dft", "known_error": "In our tests on 74 crystals, 83 quadrupole couplings of various elements lay typically 10% from the measured ones, and within 25% four times in five, though small ones can be far off."}, "notes": ["The gradients are for atoms at rest. Vzz is the tensor's principal value of largest size. A coupling is the size of eQVzz/h, for the isotope's tabulated quadrupole moment Q (Stone, IAEA, INDC(NDS)-0833, 2021). A site's number counts its element's sites in the structure's order.", "Our tests had no ²H. Where water or a CH₃, NH₃ or NH₄ group turns, a measured coupling is an average, and can be far smaller.", "The remaining notes are on the crystal's structure and ground state.", "In a crystal of molecules, the gap in r²SCAN+rVV10 was typically 35 to 45% narrower than by G₀W₀ in our tests."], "caution": "Some of these results are doubtful; see the notes after them.", "values": {"sites": {"Cr": {"Vzz_1e21_V_per_m2": 3.33, "asymmetry": 0.33, "isotope": "53Cr", "quadrupole_coupling_size_MHz": 12.1, "highest_NQR_line_MHz": 6.14}, "H1": {"Vzz_1e21_V_per_m2": 2.78, "asymmetry": 0.06, "isotope": "2H", "quadrupole_coupling_size_MHz": 0.192, "highest_NQR_line_MHz": 0.147}, "H2": {"Vzz_1e21_V_per_m2": 2.87, "asymmetry": 0.04, "isotope": "2H", "quadrupole_coupling_size_MHz": 0.199, "highest_NQR_line_MHz": 0.151}, "H3": {"Vzz_1e21_V_per_m2": 2.76, "asymmetry": 0.03, "isotope": "2H", "quadrupole_coupling_size_MHz": 0.19, "highest_NQR_line_MHz": 0.144}, "H4": {"Vzz_1e21_V_per_m2": 2.86, "asymmetry": 0.06, "isotope": "2H", "quadrupole_coupling_size_MHz": 0.197, "highest_NQR_line_MHz": 0.151}, "H5": {"Vzz_1e21_V_per_m2": 2.78, "asymmetry": 0.04, "isotope": "2H", "quadrupole_coupling_size_MHz": 0.192, "highest_NQR_line_MHz": 0.146}, "H6": {"Vzz_1e21_V_per_m2": 2.85, "asymmetry": 0.05, "isotope": "2H", "quadrupole_coupling_size_MHz": 0.197, "highest_NQR_line_MHz": 0.15}, "H7": {"Vzz_1e21_V_per_m2": 2.64, "asymmetry": 0.07, "isotope": "2H", "quadrupole_coupling_size_MHz": 0.183, "highest_NQR_line_MHz": 0.14}, "H8": {"Vzz_1e21_V_per_m2": 2.84, "asymmetry": 0.05, "isotope": "2H", "quadrupole_coupling_size_MHz": 0.196, "highest_NQR_line_MHz": 0.15}, "H9": {"Vzz_1e21_V_per_m2": 2.77, "asymmetry": 0.03, "isotope": "2H", "quadrupole_coupling_size_MHz": 0.192, "highest_NQR_line_MHz": 0.145}, "H10": {"Vzz_1e21_V_per_m2": 2.73, "asymmetry": 0.06, "isotope": "2H", "quadrupole_coupling_size_MHz": 0.188, "highest_NQR_line_MHz": 0.144}, "H11": {"Vzz_1e21_V_per_m2": 2.67, "asymmetry": 0.06, "isotope": "2H", "quadrupole_coupling_size_MHz": 0.185, "highest_NQR_line_MHz": 0.141}, "H12": {"Vzz_1e21_V_per_m2": 2.75, "asymmetry": 0.05, "isotope": "2H", "quadrupole_coupling_size_MHz": 0.19, "highest_NQR_line_MHz": 0.145}, "C1": {"Vzz_1e21_V_per_m2": 3.31, "asymmetry": 0.95}, "C2": {"Vzz_1e21_V_per_m2": 2.94, "asymmetry": 0.13}, "C3": {"Vzz_1e21_V_per_m2": 2.9, "asymmetry": 0.26}, "C4": {"Vzz_1e21_V_per_m2": 3.05, "asymmetry": 0.22}, "C5": {"Vzz_1e21_V_per_m2": -6.24, "asymmetry": 0.07}, "C6": {"Vzz_1e21_V_per_m2": 3.09, "asymmetry": 0.22}, "C7": {"Vzz_1e21_V_per_m2": -6.38, "asymmetry": 0.07}, "C8": {"Vzz_1e21_V_per_m2": 0.97, "asymmetry": 0.11}, "C9": {"Vzz_1e21_V_per_m2": 3.36, "asymmetry": 0.27}, "C10": {"Vzz_1e21_V_per_m2": 3.05, "asymmetry": 0.13}, "C11": {"Vzz_1e21_V_per_m2": 4.27, "asymmetry": 0.19}, "C12": {"Vzz_1e21_V_per_m2": -6.13, "asymmetry": 0.07}, "C13": {"Vzz_1e21_V_per_m2": 4.15, "asymmetry": 0.17}, "O1": {"Vzz_1e21_V_per_m2": -18.8, "asymmetry": 0.88, "Vzz_axis": "at 88° to its shortest bond (to C)", "isotope": "17O", "quadrupole_coupling_size_MHz": 11.6, "highest_NQR_line_MHz": 3.13}, "O2": {"Vzz_1e21_V_per_m2": -19.3, "asymmetry": 0.93, "Vzz_axis": "at 89° to its shortest bond (to C)", "isotope": "17O", "quadrupole_coupling_size_MHz": 12.0, "highest_NQR_line_MHz": 3.2}, "O3": {"Vzz_1e21_V_per_m2": -1.01, "asymmetry": 0.19, "Vzz_axis": "at 81° to its shortest bond (to C)", "isotope": "17O", "quadrupole_coupling_size_MHz": 0.624, "highest_NQR_line_MHz": 0.186}, "O4": {"Vzz_1e21_V_per_m2": -0.62, "asymmetry": 0.43, "Vzz_axis": "at 85° to its shortest bond (to C)", "isotope": "17O", "quadrupole_coupling_size_MHz": 0.381, "highest_NQR_line_MHz": 0.111}, "O5": {"Vzz_1e21_V_per_m2": 1.02, "asymmetry": 0.85, "Vzz_axis": "towards a neighbouring C", "isotope": "17O", "quadrupole_coupling_size_MHz": 0.632, "highest_NQR_line_MHz": 0.172}}}, "structure": {"cell": {"a": 7.087, "b": 7.001, "c": 13.685, "alpha": 76.23, "beta": 80.65, "gamma": 63.3}, "sites": [["Cr", "2i", 0.0505, 0.0491, 0.177], ["H", "2i", 0.0837, 0.0623, 0.6064], ["H", "2i", 0.144, 0.4715, 0.8135], ["H", "2i", 0.1551, 0.5683, 0.484], ["H", "2i", 0.2342, 0.158, 0.7292], ["H", "2i", 0.2655, 0.7361, 0.5058], ["H", "2i", 0.3002, 0.5633, 0.9352], ["H", "2i", 0.2908, 0.3018, 0.2442], ["H", "2i", 0.3519, 0.9037, 0.8932], ["H", "2i", 0.3469, 0.4659, 0.5762], ["H", "2i", 0.333, 0.4654, 0.3127], ["H", "2i", 0.353, 0.2094, 0.47], ["H", "2i", 0.4567, 0.0197, 0.3861], ["C", "2i", 0.0353, 0.692, 0.62], ["C", "2i", 0.1109, 0.7556, 0.7003], ["C", "2i", 0.1363, 0.9519, 0.6771], ["C", "2i", 0.1703, 0.6171, 0.7935], ["C", "2i", 0.1309, 0.8063, 0.125], ["C", "2i", 0.2231, 0.0046, 0.7461], ["C", "2i", 0.1883, 0.1531, 0.0685], ["C", "2i", 0.2141, 0.609, 0.5413], ["C", "2i", 0.2601, 0.6693, 0.8628], ["C", "2i", 0.2884, 0.8609, 0.8392], ["C", "2i", 0.2608, 0.3552, 0.3163], ["C", "2i", 0.2949, 0.8978, 0.2398], ["C", "2i", 0.3223, 0.1657, 0.4044], ["O", "2i", 0.0376, 0.4694, 0.3385], ["O", "2i", 0.1393, 0.1226, 0.4269], ["O", "2i", 0.1855, 0.645, 0.0964], ["O", "2i", 0.2776, 0.2143, -0.0011], ["O", "2i", 0.4525, 0.7892, 0.2795]], "relaxed_in": "r²SCAN+rVV10", "starting_structure": "a measured one from the Crystallography Open Database"}, "ground_state": {"method": "r²SCAN+rVV10", "program": "dft", "energy_above_hull_meV_per_atom": 305, "magnetic_order": "none"}, "notes_on_the_results": {"notes": ["By Löwdin's projections, O1's p orbital along the axis of Vzz holds 1.88 electrons, and the two across it 1.43 each on average; O2's p orbital along the axis of Vzz holds 1.89 electrons, and the two across it 1.43 each on average; O5's p orbital along the axis of Vzz holds 1.56 electrons, and the two across it 1.54 each on average. These counts move charge from anions to cations, so they compare only between sites with like neighbours, and to about 0.03 electron. In our tests such counts followed large changes of a gradient, but not always those of about 10%.", "Where the asymmetry is near 1, Vzz's sign and axis say little.", "The remaining notes are on the crystal's structure and ground state.", "Its volume ends 5% smaller than in the measured structure from which it began. The calculation leaves out thermal and zero-point expansion."]}, "run_times": {"this_property": ["r²SCAN+rVV10 single point with electric field gradients (62 atoms, 80 k-points): 55 s on 16 vCPUs (Intel Xeon).", "r²SCAN+rVV10 single point (62 atoms, 80 k-points): 1.8 min on 16 vCPUs (Intel Xeon).", "Together these used 43 vCPU-minutes."]}}